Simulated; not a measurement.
{"formula": "ScTiIrO6", "space_group": "P-31c", "property": "magnetic ground state among collinear orders", "method": {"name": "r²SCAN", "program": "dft", "known_error": "On insulators without a U in our tests, it told rightly whether a magnet has a net moment or is an antiferromagnet in 124 of 135, missed measured ordered moments by 0.4 μB on average, and gave an order to 9 of 22 that really have none. Its competing phases and elements may have used any of our builds. Put on one zero, their energies agreed within 0.13 meV per atom in nine of ten, but about one magnetic run in fifty ended in another state."}, "notes": ["The moments are spins alone, and a site's is that within a sphere whose radius is about 0.4 of its atom's shortest bond. That holds only a third to three quarters of a 4d or 5d ion's spin.", "The values with spin–orbit coupling rest on a further run, with no atom moved and the spins started along c. All the others leave it out.", "The magnetic orders were compared without spin–orbit coupling, which is strong on Ir, and can change which is lowest."], "caution": "Some of these results are doubtful; see the notes after them.", "structure": {"cell": {"a": 5.027, "c": 9.184}, "sites": [["Sc", "2b", 0, 0, 0], ["Ti", "2c", "1/3", "2/3", 0.25], ["Ir", "2d", "2/3", "1/3", 0.25], ["O", "12i", 0.0004, 0.3446, 0.1343]], "relaxed_in": "r²SCAN", "starting_structure": "a calculated one from the Alexandria database"}, "values": {"magnetic_order": "antiferromagnetic", "kind_of_order_is_decided_in_this_method": false, "net_moment_μB_per_formula_unit": 0.0, "site_moments_μB": {"Ti": [0.03, -0.03], "Ir": [0.75, -0.75], "O": [0.13, -0.13]}, "with_spin_orbit": {"sizes_of_spin_moments_μB": {"Ir": 0.66}}, "without_it_on_the_same_k_points": {"sizes_of_spin_moments_μB": {"Ir": 0.75}}, "list_of_orders": [{"order": "the ground state's order (spins opposed in none of the Ir–Ir pairs at 5.03 Å and all at 5.43 Å)", "energy_meV_per_magnetic_atom": -3.8}, {"order": "spins opposed in none of the Ir–Ir pairs at 5.03 Å and half at 5.43 Å", "energy_meV_per_magnetic_atom": -1.7}, {"order": "parallel spins", "energy_meV_per_magnetic_atom": 0}, {"order": "spins opposed in 2/3 of the Ir–Ir pairs at 5.03 Å and 2/3 at 5.43 Å", "energy_meV_per_magnetic_atom": 52}]}, "ground_state": {"method": "r²SCAN", "program": "dft", "energy_above_hull_meV_per_atom": 74}, "notes_on_the_results": {"notes": ["By their coarse meshes of k-points, the list's energies can be several meV off.", "The magnetic order is undecided, since the lowest states are too close to rank with confidence. One of them has a net moment of 2.0 μB per formula unit, and the values are for another. Spins are parallel out to 5.03 Å, and opposed in all of the Ir–Ir pairs at 5.43 Å and in all at 7.40 Å. The spins form alternating (001) layers, 4.6 Å apart.", "This is the lowest state found from 11 collinear starts. The list's distances and energies, per Ir, are from rougher runs with fewer k-points, on the structure relaxed from parallel spins. With the full k-points, and relaxed only where that promised a gain, this state lies 3.5 meV per Ir below parallel spins. Relaxing this order promised next to no gain, so its structure is the one to which the parallel start relaxed. The list leaves out further states, from +63 up.", "The Ir ions lie on a symmetry axis and, by a rough count from the net moment, may have their d level partly filled, and no run started from a Jahn–Teller distortion that alternates from ion to ion. So r²SCAN could have missed a gap that needs such a distortion, or an order of the orbitals or charges.", "Without a U, the gap in r²SCAN of a compound with moments on an open d shell can be several times too narrow.", "By the formula's charges, its Ir has four 5d electrons, and in an octahedron spin–orbit coupling usually leaves such an ion with no moment (J = 0). So the real crystal may well have no moments on Ir, and no order of them. In our tests K₂OsBr₆ and Ba₂YIrO₆ kept their moments even with the coupling, though both are really non-magnetic (Warzanowski et al., doi:10.1103/PhysRevB.108.125120, 2023; and Hammerath et al., arXiv:1707.06027, 2017)."]}}